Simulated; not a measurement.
{"formula": "LaCuGa3", "space_group": "I4mm", "property": "surface energy and work function", "of": {"face": "(0 0 1)", "terminations": ["La, with Ga at 1.00 Å beneath it as cut", "Cu, with 2 Ga at 1.20 Å beneath it as cut"]}, "method": {"name": "r²SCAN on a slab", "program": "dft", "known_error": "In our r²SCAN tests, work functions were 0.2 eV too low on average and up to 0.7 (37 faces of 16 crystals), and five elements' mean surface energies within 21% of measurement; compounds' are untested."}, "notes": ["The surface stress is rough: in our test on one face of a metal, it went from 0.8 to 1.9 N/m with the mesh and the thickness.", "The cut breaks 21.9 La–Cu (3.34 Å), 21.9 La–Ga (3.37 Å) and 5.5 Cu–Ga (2.42 Å) bonds per nm², for the two new faces together.", "The slab's two sides differ, so its energy and stress are their means, and any pair of numbers is in the order of the terminations.", "The slab is bare and stoichiometric. A learned potential (PET-OMat) chose its cut and starting positions, from which r²SCAN relaxed it, with its middle held. A reconstruction may have been missed, and no other thickness was tried."], "caution": "The crystal's structure or ground state is in some doubt; see the notes after the results.", "structure": {"cell": {"a": 4.275, "c": 10.422}, "sites": [["La", "2a", 0, 0, 0], ["Cu", "2a", 0, 0, 0.3644], ["Ga", "2a", 0, 0, 0.5962], ["Ga", "4b", 0, 0.5, 0.2494]], "relaxed_in": "r²SCAN", "starting_structure": "a measured one from the Crystallography Open Database", "slab": {"atoms": 15, "thickness_A": 15.6, "surface_cell": {"a": 4.28, "b": 4.28, "gamma": 90.0}}}, "values": {"mean_surface_energy_J_per_m2": 1.37, "work_function_eV": [2.62, 4.48], "mean_tensile_surface_stress_averaged_over_directions_N_per_m": 0.5, "outer_atoms_move_out_from_slab_middle_A": [{"La": -0.24}, {"Cu": -0.07}]}, "ground_state": {"method": "r²SCAN", "program": "dft", "energy_above_hull_meV_per_atom": 0, "magnetic_order": "none"}, "notes_on_the_results": {"notes": ["The remaining notes are on the crystal's structure and ground state.", "Learned potentials relaxed some other structures of this formula and put them higher, and DFT didn't calculate them, so one may still be lower."]}, "run_times": {"this_property": ["The learned potential PET-OMat, first guess at the structure, which DFT may not use (5 atoms): 11 s on 4 vCPUs (AMD EPYC).", "The learned potential PET-OMat, screening and relaxations of candidate slabs, 3 runs (at most 112 atoms): from 32 s (1 face) to 1.9 min (12 faces) on 16 vCPUs, summing to 3.1 min.", "r²SCAN relaxation in a fixed cell, 4 runs (cell with vacuum, 5 steps): from 16 s (15 atoms, 81 k-points) to 2.2 min (40 atoms, 36 k-points) on 16 vCPUs (AMD EPYC), summing to 4.8 min.", "r²SCAN single point, 4 runs: from 42 s (10 atoms, 1,105 k-points) to 1.9 min (40 atoms, 65 k-points, cell with vacuum) on 16 vCPUs (AMD EPYC), summing to 5.0 min.", "r²SCAN single point, 4 runs: from 14 s (5 atoms, 13×13×13 k-mesh) to 62 s (5 atoms, 2,025 k-points) on 4 vCPUs (AMD EPYC), summing to 2.5 min.", "Together these used 3.6 vCPU-hours.", "These runs were for 4 cuts of its faces together."]}}